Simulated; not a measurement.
{"formula": "VCr4Ga", "space_group": "C2/m", "property": "plasma frequency and Fermi velocity", "method": {"name": "r²SCAN", "program": "The DFT code and BoltzTraP2 26.3.1", "known_error": "In our tests on 28 metals, its plasma frequencies missed the measured ones by 13% in the median and were mostly too high, most of all in the magnets Fe and FeSn, at 1.7 and 2.6 times the measured."}, "notes": ["BoltzTraP2 interpolated the bands from 943 irreducible k-points. The sums over the Fermi surface are at 300 K, without spin–orbit coupling. The plasma frequency is Drude's, unscreened. All electrons are taken to have one mean free path λ, which isn't calculated. Correlations that make electrons heavier are left out.", "These are the figures of the magnetic order that is given, and can change much with that order.", "The remaining notes are on the crystal's structure and ground state.", "r²SCAN puts the magnetic metals Cr, Fe and Co too low in energy beside many of their compounds, so one that has been made can seem unstable, most of all where that element is among its competing phases.", "r²SCAN can give a metal moments that are too large, or that the real one lacks, and can choose the wrong order.", "r²SCAN's large moments on Cr made several metals' volumes over 5% too large in our tests."], "structure": {"cell": {"a": 9.458, "b": 3.022, "c": 5.914, "beta": 108.1}, "sites": [["V", "2a", 0, 0, 0], ["Cr", "4i", 0.3261, 0, 0.6689], ["Cr", "4i", 0.331, 0, 0.1597], ["Ga", "2c", 0, 0, 0.5]], "relaxed_in": "r²SCAN", "starting_structure": "a calculated one from the Alexandria database"}, "values": {"plasma_frequency_eV": 2.82, "rms_fermi_velocity_1e5_m_per_s": 3.07, "resistivity_times_mean_free_path_1e-16_ohm_m2": 22.1, "lowest_plasma_frequency_eV": 1.59, "highest_plasma_frequency_eV": 3.83, "resistivity_times_mean_free_path_along_best_axis_1e-16_ohm_m2": 13.3, "resistivity_times_mean_free_path_along_worst_axis_1e-16_ohm_m2": 54.5}, "ground_state": {"method": "r²SCAN", "program": "dft", "energy_above_hull_meV_per_atom": 39, "magnetic_order": "antiferromagnetic"}, "notes_on_the_results": {"notes": ["The plasma frequency is 3.83 eV along b, 2.58 along c and 1.59 normal to the bc plane, with a root mean square of 2.82. On their own k-mesh, these sums have 0.43 states per eV and atom at the Fermi level.", "The resistivity times λ is 13.3 × 10⁻¹⁶ Ω m² along b, 23.5 at 3° from c and 54.5 at 3° from the normal to the bc plane, with a harmonic mean of 22.1."]}, "run_times": {"this_property": ["r²SCAN single point with band energies, 6 runs (12 atoms, 540 k-points, spin-polarised): from 24 s (bands at 133 k-points) to 45 s (bands at 320 k-points) on 16 vCPUs (AMD EPYC), summing to 3.4 min.", "BoltzTraP2, band interpolation and Boltzmann transport, 3 runs (12 atoms, 12 bands): from 4 s (133 irreducible k-points) to 8 s (943 irreducible k-points) on 4 vCPUs (AMD EPYC), summing to 17 s.", "Together these used 56 vCPU-minutes."]}}